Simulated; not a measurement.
{"formula": "C9H5ClN2OS", "space_group": "P-1", "property": "refractive index and optical absorption", "method": {"name": "r²SCAN+rVV10 by independent particles, moved to HSE06's gap, without excitons, local fields, phonons or spin–orbit coupling", "program": "dft", "known_error": "In our tests on three crystals of molecules or rare-gas atoms the refractive index was 6 to 9% too high, partly because their relaxed cells are denser than the measured ones."}, "notes": ["Local fields, which are strong in a molecule or a molecular ion, would lower the index most along its bonds, and can halve the birefringence, though they hardly changed a carbonate's.", "The onsets rest on HSE06's gap, which is too narrow in such crystals, and leave out excitons, which lower a real edge and so take back much of that error, or reverse it. In our two tests, that gap lay 0.3 and 0.4 eV above the measured edge of absorption.", "Coordinates of k are in the reciprocal axes of the conventional cell.", "The remaining notes are on the crystal's structure and ground state.", "In a crystal of molecules, the gap in r²SCAN+rVV10 was typically 35 to 45% narrower than by G₀W₀ in our tests."], "structure": {"cell": {"a": 4.429, "b": 9.115, "c": 11.934, "alpha": 110.66, "beta": 95.78, "gamma": 94.18}, "sites": [["C", "2i", 0.043, 0.2591, 0.4704], ["C", "2i", 0.0833, 0.2732, 0.8655], ["C", "2i", 0.0977, 0.3335, 0.389], ["C", "2i", 0.079, 0.7153, 0.7239], ["C", "2i", 0.117, 0.6095, 0.1379], ["C", "2i", 0.1846, 0.8656, 0.5542], ["C", "2i", 0.3021, 0.8396, 0.7481], ["C", "2i", 0.332, 0.9714, 0.1727], ["C", "2i", 0.3578, 0.9152, 0.6675], ["H", "2i", 0.0403, 0.6577, 0.7872], ["H", "2i", 0.1147, 0.1993, 0.7741], ["H", "2i", 0.2248, 0.9192, 0.4884], ["H", "2i", 0.2788, 0.4302, 0.4139], ["H", "2i", 0.3036, 0.3328, 0.9168], ["O", "2i", 0.4938, 0.087, 0.1482], ["N", "2i", 0.2777, 0.5146, 0.1361], ["N", "2i", 0.4045, 0.9633, 0.2781], ["S", "2i", 0.0609, 0.8493, 0.0556], ["Cl", "2i", 0.2754, 0.3257, 0.6091]], "relaxed_in": "r²SCAN+rVV10", "starting_structure": "a measured one from the Crystallography Open Database"}, "values": {"refractive_index_at_long_wavelengths": 1.84, "electronic_permittivity": 3.4, "refractive_index_at_589_nm": 1.9, "refractive_index_at_589_nm_by_polarisation": {"at 39° from a": 1.63, "at 32° from b": 1.91, "at 53° from a": 2.13}, "birefringence_at_long_wavelengths": 0.428, "birefringence_at_589_nm": 0.499, "abbe_number": 20, "onset_of_direct_absorption_at_1_per_μm_eV": 4.27, "onset_above_band_gap_eV": 0.0, "onset_of_direct_absorption_at_10_per_μm_eV": 4.29, "direct_absorption_at_589_nm_per_μm": 0, "efficiency_of_an_ideal_solar_cell_0.5_μm_thick_by_direct_absorption_percent": 0.0}, "ground_state": {"method": "r²SCAN+rVV10", "program": "dft", "energy_above_hull_meV_per_atom": 361, "magnetic_order": "none"}, "notes_on_the_results": {"notes": ["Every transition is moved up by 0.73 eV, which makes the least direct gap 4.27 eV, as in HSE06. That is also its band gap.", "The transition across r²SCAN+rVV10's least direct gap, at the zone-boundary point k = (0.5, 0, −0.5), is allowed: its Kane energy 2|p|²/m is 2.13 eV, as a mean over polarisations.", "Some polarisation reaches 1 per μm at 4.27 eV, and at 4.49 eV all of them do, a spread of 0.22 eV. The first polarisation lies at 43° from a and the last at 33° from b, 86° apart.", "Up to 11 eV, the mean ε₂, smoothed by 0.1 eV, has 5 peaks, of which the lowest in energy and the most prominent are 5.0 at 4.7 eV, 3.1 at 6.0 eV, 2.1 at 7.4 eV and 3.0 at 9.4 eV.", "The remaining notes are on the crystal's structure and ground state.", "Its volume ends 7% smaller than in the measured structure from which it began. The calculation leaves out thermal and zero-point expansion."]}, "run_times": {"this_property": ["HSE06 single point with band energies (38 atoms, 20 k-points, bands at 8 k-points): 28 s on 16 vCPUs (AMD EPYC).", "r²SCAN+rVV10 single point with independent-particle optics (38 atoms, 48 k-points, 172 bands, k·p interpolation between the k-points): 28 s on 16 vCPUs (AMD EPYC).", "r²SCAN+rVV10 single point with independent-particle optics (38 atoms, 48 k-points, 1 k-point for the optics, 61 empty bands): 28 s on 16 vCPUs (AMD EPYC).", "Together these used 22 vCPU-minutes."]}}